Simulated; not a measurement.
{"formula": "C16H12O2S", "space_group": "P-1", "property": "effective masses", "method": {"name": "r²SCAN+rVV10 without spin–orbit coupling or phonons, as the bare bands' conductivity masses, averaged over each edge's carriers at 300 K", "program": "The DFT code and BoltzTraP2 26.3.1"}, "notes": ["A carrier's mass is the harmonic mean over directions.", "The distance to the next band is the least at one k-point, among the states within 0.1 eV of the edge.", "A density-of-states mass gives the effective density of states at 300 K, and can lie under the conductivity mass where a band isn't parabolic.", "Values are capped at 50 mₑ. A heavier mass is only rough, and the interpolation's noise can make it far too light.", "Coordinates of k are in the reciprocal axes of the conventional cell.", "The remaining notes are on the crystal's structure and ground state.", "In a crystal of molecules, the gap in r²SCAN+rVV10 was typically 35 to 45% narrower than by G₀W₀ in our tests."], "structure": {"cell": {"a": 7.509, "b": 9.372, "c": 9.352, "alpha": 86.83, "beta": 75.39, "gamma": 70.28}, "sites": [["C", "2i", 0.0133, 0.0715, 0.2965], ["C", "2i", 0.0588, 0.2642, 0.4907], ["C", "2i", 0.1171, 0.6973, 0.5501], ["C", "2i", 0.137, 0.7945, 0.6477], ["C", "2i", 0.1868, 0.0341, 0.3395], ["C", "2i", 0.2092, 0.1305, 0.4363], ["C", "2i", 0.2052, 0.5447, 0.157], ["C", "2i", 0.2176, 0.6876, 0.1449], ["C", "2i", 0.2317, 0.3061, 0.0455], ["C", "2i", 0.2415, 0.4542, 0.0304], ["C", "2i", 0.2646, 0.7466, 1.0048], ["C", "2i", 0.2712, 0.2154, 0.9235], ["C", "2i", 0.2935, 0.5107, 0.886], ["C", "2i", 0.3019, 0.6607, 0.8788], ["C", "2i", 0.3237, 0.2702, 0.7815], ["C", "2i", 0.3357, 0.4135, 0.7624], ["H", "2i", -0.0087, -0.0018, 0.2219], ["H", "2i", 0.0789, 0.3382, 0.5658], ["H", "2i", 0.1712, 0.4964, 0.2644], ["H", "2i", 0.1923, 0.7545, 0.2432], ["H", "2i", 0.1944, 0.2656, 0.1561], ["H", "2i", 0.2373, 0.5954, 0.505], ["H", "2i", 0.2757, 0.8591, 0.994], ["H", "2i", 0.2647, 0.1015, 0.9345], ["H", "2i", 0.3058, 0.9307, 0.2969], ["H", "2i", 0.3458, 0.1016, 0.4679], ["H", "2i", 0.3572, 0.1973, 0.6854], ["H", "2i", 0.3835, 0.4492, 0.6519], ["O", "2i", 0.3715, 0.8933, 0.7422], ["O", "2i", 0.4883, 0.3544, 0.3978], ["S", "2i", 0.3534, 0.7506, 0.7088]], "relaxed_in": "r²SCAN+rVV10", "starting_structure": "a measured one from the Crystallography Open Database"}, "values": {"electron_mass_mₑ": 6.9, "electron_masses_by_direction_mₑ": {"at 22° from [101]": 4.2, "at 9° from [10−1]": 9.3, "at 12° from the normal to the ac plane": 11}, "electron_density_of_states_mass_mₑ": 4.8, "effective_density_of_conduction_states_at_300_K_per_cm3": 2.6e+20, "conduction_bottom_at": "zone-boundary point k = (0.5, 0.5, 0)", "distance_to_the_next_conduction_band_eV": 0.23, "hole_mass_mₑ": 9.0, "hole_masses_by_direction_mₑ": {"along a": 3.1, "at 6° from the normal to the ab plane": "over 50", "at 4° from the normal to the ac plane": "over 50"}, "hole_density_of_states_mass_mₑ": 9.4, "effective_density_of_valence_states_at_300_K_per_cm3": 7.3e+20, "valence_top_at": "zone-boundary point k = (0, 0, 0.5)", "distance_to_the_next_valence_band_eV": 0.16}, "ground_state": {"method": "r²SCAN+rVV10", "program": "dft", "energy_above_hull_meV_per_atom": 203, "magnetic_order": "none"}, "notes_on_the_results": {"notes": ["Holes, whose edge lies at the zone-boundary point k = (0, 0, 0.5): 3.13 mₑ along a, 80 at 6° from the normal to the ab plane and 760 at 4° from the normal to the ac plane, with a harmonic mean of 8.99. Their density-of-states mass, with all bands and valleys, is 9.44 mₑ. At the edge's own wavevector, the next band lies 0.39 eV lower. Among the states within 0.1 eV of the edge, that vertical distance falls to about 0.16 eV.", "The remaining notes are on the crystal's structure and ground state.", "Its volume ends 7% smaller than in the measured structure from which it began. The calculation leaves out thermal and zero-point expansion."], "on_the_method": {"known_error": "We have no test on crystals of molecules or on bands as narrow as its electrons' and holes', whose masses depend strongly on the functional, and whose real carriers often hop as small polarons."}}, "run_times": {"this_property": ["r²SCAN+rVV10 single point with band energies, 4 runs (62 atoms, 18 k-points): from 22 s (bands at 295 k-points) to 45 s (bands at 320 k-points) on 16 vCPUs, summing to 2.4 min.", "BoltzTraP2, band interpolation and Boltzmann transport (62 atoms, 4 bands, 305 irreducible k-points): 3 s on 4 vCPUs (AMD EPYC).", "Together these used 38 vCPU-minutes."]}}